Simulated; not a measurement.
{"material": "amorphous Ta₈₄Hf₁₆ oxide", "nominal_atomic_percent": {"Hf": 4.68, "O": 70.76, "Ta": 24.56}, "how_its_cells_were_made": "The learned potential PET-MAD-S 1.6 cooled 6 melts of about 98 atoms (starting temperature 4300 to 4500 K) at 95 to 99 K/ps, with its pressure corrected to DFT's, to 45% of their starting temperature, and then to 300 K in a few ps. VASP, in r²SCAN+rVV10 without spin, then relaxed each glass's atoms and volume at 0 K. Springs kept the hot anions from pairing. So fast a quench leaves more disorder than a real glass has, and the composition may really crystallise or unmix.", "cell": "Number 4 of 6. One cell's values scatter about the glass's.", "atoms_in_the_cell": {"Hf": 5, "O": 70, "Ta": 24}, "structure": {"method": "A learned potential's quench, last relaxed in r²SCAN+rVV10 by our DFT code.", "cubic_cell_side_angstrom": 11.244, "positions_angstrom": {"Hf": [[2.29, 9.26, 6.9], [2.99, 6.54, 1.28], [5.43, 1.64, 6.29], [4.21, 1.54, 9.84], [4.65, 7.38, 4.43]], "O": [[2.33, 4.66, 1.26], [0.24, 9.07, 6.78], [1.95, 11.21, 7.1], [6.05, 9.66, 1.16], [4.55, 8.9, 3.24], [1.17, 7.09, 0.51], [7.0, 10.41, 8.31], [2.92, 2.91, 10.45], [2.96, 7.67, 5.7], [8.39, 6.67, 8.93], [3.72, 11.02, 2.21], [2.45, 7.49, 3.09], [8.1, 9.45, 2.86], [3.87, 1.14, 5.07], [3.72, 3.12, 2.93], [10.21, 2.92, 0.07], [8.96, 7.36, 5.65], [3.51, 5.44, 4.63], [0.84, 1.11, 4.17], [0.76, 4.95, 3.69], [6.58, 7.55, 7.32], [10.08, 5.24, 6.95], [5.53, 3.31, 5.21], [0.25, 9.59, 10.62], [2.76, 11.09, 10.59], [10.24, 2.51, 2.82], [4.54, 1.77, 0.78], [0.32, 1.0, 10.07], [6.23, 4.25, 2.47], [8.8, 0.63, 4.01], [2.58, 8.86, 8.87], [8.74, 1.14, 9.53], [2.32, 10.16, 4.76], [1.44, 9.9, 1.74], [7.42, 4.85, 7.15], [6.13, 6.01, 4.83], [1.84, 2.69, 6.39], [1.57, 1.57, 1.28], [10.13, 5.8, 10.81], [0.06, 4.11, 8.9], [6.42, 11.19, 5.87], [6.04, 2.44, 9.79], [6.95, 7.2, 11.08], [10.62, 3.27, 5.35], [5.22, 10.95, 10.19], [6.28, 8.82, 5.05], [5.84, 5.18, 9.07], [4.38, 9.66, 7.05], [8.64, 4.75, 4.49], [7.03, 0.8, 0.52], [6.26, 0.39, 3.27], [4.3, 1.58, 7.87], [7.37, 4.58, 0.23], [7.01, 2.35, 7.37], [1.34, 5.35, 6.4], [5.24, 8.34, 9.4], [8.82, 3.9, 9.34], [4.67, 6.19, 2.65], [7.11, 7.09, 2.25], [3.48, 8.44, 0.41], [8.08, 9.72, 10.74], [4.63, 5.9, 0.2], [10.68, 2.07, 7.62], [9.6, 5.07, 2.11], [11.09, 7.23, 9.03], [10.72, 10.03, 4.03], [8.67, 9.86, 5.75], [9.55, 8.08, 0.85], [10.56, 0.13, 1.42], [0.2, 7.41, 4.67]], "Ta": [[7.03, 3.62, 8.69], [6.16, 5.76, 1.25], [10.51, 0.56, 3.22], [10.3, 4.12, 3.69], [7.51, 10.48, 4.34], [1.69, 6.25, 4.82], [10.02, 5.71, 8.74], [6.17, 9.43, 6.91], [11.01, 7.81, 10.9], [9.24, 4.44, 0.43], [6.5, 6.91, 9.18], [0.97, 11.13, 0.33], [10.32, 2.19, 9.46], [5.52, 0.21, 1.6], [2.88, 2.86, 1.1], [2.13, 0.99, 5.57], [4.86, 4.28, 3.79], [7.81, 5.89, 5.69], [3.81, 9.41, 10.15], [2.8, 9.58, 3.04], [0.3, 3.69, 6.92], [7.32, 11.23, 10.06], [7.7, 8.59, 1.18], [10.3, 8.79, 5.41]]}}, "density": {"method": "The volume that VASP's r²SCAN+rVV10 gave after the learned potential's quench.", "known_error": "It was 4% from the measured density (root mean square) in 45 oxide glasses and dense films.", "g_per_cm3": 7.42}, "thermal_conductivity": {"method": "Calculated by the harmonic theory of Allen and Feldman, in r²SCAN+rVV10 without spin, by our plane-wave PAW DFT code. That relaxed the cell's atoms again at its volume, to 0.003 eV/Å, and found its force constants by perturbation theory, at 500 eV and Γ. They were interpolated to 4×4×4 wavevectors, with the long-ranged forces of the Born charges. A mode's diffusivity sums its couplings to the others by the heat flux, and we gave that sum's delta function a Gaussian's standard deviation of 1.1 meV, which is four spacings of the lower half of the modes. The modes have Bose–Einstein statistics, and the structure is frozen at every temperature. Anharmonicity, the long free paths of sound waves, any electrons' heat and a film's interfaces are left out.", "known_error": "It usually reads low, and it failed its check on films. For about 55 bulk oxide glasses at room temperature, it gave a median 0.8 of the measured value, and 0.65 to 1.1 for eight in ten. About a quarter of those were measured as diffusivities, which we multiplied by our own heat capacities. For 19 oxide and nitride films the median was 0.8 too, but that range was 0.5 to 1.6, and it predicted the changes between one laboratory's films no better than assuming none. In–Zn and In–Ga–Zn oxides read 0.45 to 0.75, and no oxide of Hf or Zr could be checked. Other temperatures are nearly unchecked, and the cold values can be much lower still, as Si₃N₄'s was at 100 K.", "at_300_k_w_per_m_k": 0.597, "along_x_y_and_z_at_300_k_w_per_m_k": [0.642, 0.603, 0.546], "by_temperature_w_per_m_k": {"100 K": 0.329, "150 K": 0.43, "200 K": 0.502, "250 K": 0.556, "300 K": 0.597, "400 K": 0.652, "500 K": 0.685, "600 K": 0.705}}, "dielectric_response": {"method": "Perturbation theory in r²SCAN+rVV10 by our DFT code, on a shifted 2×2×2 mesh, with the ions' part from the harmonic modes at Γ. One soft mode can dominate that part in a cell.", "known_error": "These weren't themselves checked against measurements. In 356 oxide cells both constants were a median 2% above those of a method in VASP, whose static constant erred by about 25% against measured oxides. That one was 1.6 to 1.8 times too high for five of nine films with much La or Zr, and only 0.4 to 0.6 of the four highest measured constants, those of Nb₂O₅, SrTa₂O₆, LaLuO₃ and a bismuth borate.", "electronic_dielectric_constant": 4.09, "static_dielectric_constant": 20.5, "mean_born_charges_e": {"Hf": 5.3, "O": -2.46, "Ta": 6.06}}, "run_times": ["r²SCAN+rVV10 relaxation, perturbation theory with a field and Allen–Feldman sums in our DFT code (99 atoms): 636 s on 16 vCPUs (AMD EPYC)."]}